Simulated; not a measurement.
{"formula": "WO(P2O7)", "space_group": "C2/m", "property": "vacancy", "of": {"defect": "P vacancy", "site": ["P", "4i", 0.3365, 0, 0.9531], "charge": 0}, "method": {"name": "r²SCAN+rVV10 supercell, relaxed in a fixed cell", "program": "dft", "known_error": "In 25 pure metals the vacancy's energy was 0.3 eV from the measured one on average and up to 1.1 eV off, and five vacancies other than O's in compounds with a gap were 0.2 to 1.1 eV too low; no alloy or metallic compound was checked, and of magnetic compounds only two oxides, whose O vacancies were 0.3 and 0.9 eV too high."}, "notes": ["It is in a supercell of 132 atoms that repeats every 12.0 Å.", "In the compound the chemical potential of P is at most its element's, and wherever it is lower, the vacancy costs less by as much.", "Only the neutral defect was calculated, though in a crystal with a gap a charged one may cost less.", "An element's sites are numbered in the order in which the structure lists them.", "The values leave out spin–orbit coupling.", "The remaining notes are on the crystal's structure and ground state.", "The gap in r²SCAN+rVV10 is typically 20 to 30% too narrow, by our tests."], "structure": {"cell": {"a": 15.392, "b": 5.148, "c": 6.901, "beta": 102.55}, "sites": [["W", "4i", 0.0996, 0, 0.2943], ["P", "4i", 0.3365, 0, 0.9531], ["P", "4i", 0.3406, 0, 0.3866], ["O", "4i", 0.0126, 0, 0.7554], ["O", "4i", 0.2424, 0, 0.3611], ["O", "4i", 0.24, 0, 0.8814], ["O", "4i", 0.3733, 0, 0.1872], ["O", "8j", 0.112, 0.2648, 0.1089], ["O", "8j", 0.1142, 0.2621, 0.5012]], "relaxed_in": "r²SCAN+rVV10", "starting_structure": "a calculated one from the Materials Project"}, "values": {"formation_energy_with_its_atom_put_in_its_element_eV": 11.56, "the_same_with_no_atom_moved_eV": 15.6, "element_as": "black P (space group Cmce; measured enthalpies usually start from red P or else from white P, which lies higher)", "change_of_net_moment_muB": 1.0}, "ground_state": {"method": "r²SCAN+rVV10", "program": "dft", "energy_above_hull_meV_per_atom": 0, "magnetic_order": "none"}, "notes_on_the_results": {"notes": ["Of the sites that DFT relaxed, the cheapest is P1.", "Relaxing moves the nearest atoms: 4 O by between 0.47 Å inwards and 0.08 Å outwards. That counts only the distance from the site, and the whole move is up to 1.90 Å. The distances that shorten by 0.4 Å or more, to under 3.6 Å, are 2 O–O from 2.57 to 1.34 Å, 2 O–W from 3.94 to 2.92 Å, 1 O–P from 4.04 to 2.99 Å and 2 O–O from 4.01 to 2.70 Å.", "The crystal's gap in r²SCAN+rVV10 is 2.53 eV, and the vacancy leaves 4.0 electrons in it, about 0.5 eV above the valence band, and 1.0 empty states in it, about 1.1 eV above the valence band.", "A learned potential (PET-OMat) gave DFT its first guess, and found no other low minimum by pushing the atoms around this vacancy. Nine further starting structures for DFT, on one of the sites, had a new bond or two between the vacancy's anions, or one anion moved into the empty site. Those gave no clearly lower form. Also relaxed: P1 from a starting structure with bonded anions, 0.04 eV higher (its largest move is O's 1.93 Å, its shortest new contact is O–O at 1.26 Å and its highest filled level lies about 0.5 eV above the valence band); P1 from a starting structure with an anion in the empty site, 0.11 eV higher (its largest move is O's 1.67 Å, its shortest new contact is O–O at 1.18 Å and its highest filled level lies about 0.5 eV above the valence band); P1 from the undistorted crystal, 1.09 eV higher (its largest move is O's 1.26 Å and its shortest new contact is O–O at 1.28 Å); P1 from a starting structure with bonded anions, 1.27 eV higher; P1 from a starting structure with an anion in the empty site, 1.66 eV higher; P1 from a starting structure with bonded anions, 1.89 eV higher. A further site was relaxed only with that potential, which puts P2 higher, though it can misrank them."]}, "run_times": {"this_property": ["The learned potential PET-OMat, relaxations of a supercell with a vacancy (131 atoms, 2 defect positions): 10 min on 16 vCPUs (AMD EPYC).", "r²SCAN+rVV10 relaxation in a fixed cell, 23 runs (4 k-points): from 32 s (132 atoms, 8 steps) to 3.4 min (131 atoms, spin-polarised, 13 steps) on 16 vCPUs, summing to 34 min.", "r²SCAN+rVV10 single point, 31 runs: from 6 s (22 atoms, 72 k-points) to 2.1 min (131 atoms, 12 k-points, spin-polarised) on 16 vCPUs, summing to 22 min.", "r²SCAN+rVV10 single point (22 atoms, 24 k-points): 11 s on 4 vCPUs (Intel Xeon).", "Together these used 18 vCPU-hours.", "Its runs, timed or not, include those on the perfect crystal, but not any shared ones behind its element's energy."]}}